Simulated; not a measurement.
{"formula": "NaAlSi2O6", "space_group": "C2/c", "property": "surface energy and band edges", "of": {"face": "(1 1 0)", "termination": "O, with AlO at 0.39 Å beneath it as cut"}, "method": {"name": "r²SCAN on a slab, with HSE06 for the band edges that are marked so", "program": "dft", "known_error": "In our tests on ten faces, ionisation energies were on average 0.4 eV off in HSE06 and 0.8 in r²SCAN, and up to 1.1 and 1.7 too low (MgO), and seven faces' affinities 0.3 and 0.4 eV off on average, and up to 0.9 and 1.2; the surface energy is untested."}, "notes": ["The band edges are the crystal's own, and leave out the face's states in the gap.", "The cut breaks 12.3 Al–O (1.94 to 1.99 Å) and 6.2 Na–O (2.36 Å) bonds per nm², for the two new faces together.", "The slab is bare and stoichiometric. A learned potential (PET-OMat) chose its cut and starting positions, from which r²SCAN relaxed it, with its middle held. A reconstruction may have been missed.", "The remaining notes are on the crystal's structure and ground state.", "The gap in r²SCAN is typically 20 to 30% too narrow, by our tests."], "caution": "Some of these results are doubtful; see the notes after them.", "structure": {"cell": {"a": 9.431, "b": 8.562, "c": 5.228, "beta": 107.63}, "sites": [["Na", "4e", 0, 0.1995, 0.25], ["Al", "4e", 0, 0.5936, 0.25], ["Si", "8f", 0.2093, 0.0936, 0.7716], ["O", "8f", 0.1092, 0.4237, 0.1284], ["O", "8f", 0.1385, 0.2635, 0.7055], ["O", "8f", 0.1463, 0.0075, 0.9935]], "relaxed_in": "r²SCAN", "starting_structure": "a measured one from the Crystallography Open Database", "slab": {"atoms": 60, "thickness_A": 18.6, "surface_cell": {"a": 5.23, "b": 6.37, "gamma": 77.0}}}, "values": {"surface_energy_J_per_m2": 0.93, "ionisation_energy_eV": 7.9, "electron_affinity_eV": 1.55, "ionisation_energy_hse06_eV": 8.72, "electron_affinity_hse06_eV": 1.29, "gap_at_face_eV": 5.53, "filled_surface_states_above_valence_top_eV": 0.11, "empty_surface_states_below_conduction_bottom_eV": 0.7, "tensile_surface_stress_averaged_over_directions_N_per_m": 1.9, "outer_atoms_move_out_from_slab_middle_A": {"O": 0.08}}, "ground_state": {"method": "r²SCAN", "program": "dft", "energy_above_hull_meV_per_atom": 0, "magnetic_order": "none"}, "notes_on_the_results": {"notes": ["The gap is wider than any in our tests, so the band edges may be off by more than in those.", "The remaining notes are on the crystal's structure and ground state.", "Learned potentials relaxed some other structures of this formula and put them higher, and DFT didn't calculate them, so one may still be lower."]}, "run_times": {"this_property": ["The learned potential PET-OMat, first guess at the structure, which DFT may not use (20 atoms): 8 s on 4 vCPUs (AMD EPYC).", "The learned potential PET-OMat, screening and relaxations of candidate slabs, 4 runs: from 3.4 min (at most 128 atoms, 1 face) to 12 min (at most 128 atoms, 15 faces) on 16 vCPUs, summing to 28 min.", "r²SCAN relaxation in a fixed cell, 6 runs (cell with vacuum): from 10 s (60 atoms, 12 k-points, 5 steps) to 73 s (100 atoms, 8 k-points, 5 steps) on 16 vCPUs, summing to 3.6 min.", "r²SCAN single point, 8 runs (cell with vacuum): from 11 s (60 atoms, 6 k-points) to 41 s (100 atoms, 12 k-points) on 16 vCPUs (Intel Xeon), summing to 3.1 min.", "r²SCAN single point, 4 runs: from 11 s (20 atoms, 4×4×4 k-mesh) to 57 s (40 atoms, 6 k-points, cell with vacuum) on 4 vCPUs (Intel Xeon), summing to 1.9 min.", "r²SCAN single point with band energies, 3 runs (cell with vacuum): from 69 s (60 atoms, 16 k-points, bands at 29 k-points) to 2.2 min (100 atoms, 12 k-points, bands at 20 k-points) on 16 vCPUs (Intel Xeon), summing to 5.0 min.", "r²SCAN single point with band energies, 2 runs (20 atoms, bands at 1 k-point): 8 s (30 k-points) and 17 s (36 k-points) on 4 vCPUs (Intel Xeon).", "HSE06 single point with band energies (20 atoms, 30 k-points, bands at 1 k-point): 11 s on 16 vCPUs (Intel Xeon).", "HSE06 single point, 3 runs (cell with vacuum): from 46 s (60 atoms, 4 k-points) to 83 s (60 atoms, 6 k-points) on 16 vCPUs (Intel Xeon), summing to 3.1 min.", "Together these used 12 vCPU-hours.", "These runs were for 3 cuts of its faces together."]}}